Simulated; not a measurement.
{"formula": "Sr2Zn3F10", "space_group": "C2/m", "property": "relaxed structure and formation energy", "method": {"name": "r²SCAN", "program": "dft", "known_error": "On oxides and halides in our tests, it missed measured formation enthalpies by 0.07 eV per atom and volumes by 1% on average. Its competing phases and elements may have used any of our builds. Put on one zero, their energies agreed within 0.13 meV per atom in nine of ten, but about one magnetic run in fifty ended in another state."}, "notes": ["A learned potential took the relaxation's first steps, and DFT finished it. No distortion of lower symmetry was looked for, except any that an order of spins or orbitals brings, so the crystal may be unstable against one.", "The hull is built from a list of measured and predicted phases of these elements, in the same method. Most of those were relaxed by a learned potential and then loosely by DFT, which in a few left the potential's cell as it was.", "A label such as Sr1 counts that element's sites, in the structure's order.", "The formation energy is relative to fcc Sr (ferromagnetic in r²SCAN, unlike the real metal; the moments lower that metal by about 8 meV per Sr atom), hcp Zn and F₂ molecules.", "Our list of phases has no other structure of this formula, so none was compared.", "The gap of a halide in r²SCAN is typically 25 to 35% too narrow, by our tests."], "structure": {"cell": {"a": 18.15, "b": 5.91, "c": 7.525, "beta": 110.53}, "sites": [["Sr", "4i", 0.1151, 0, 0.7112], ["Sr", "4i", 0.2223, 0, 0.3217], ["Zn", "4g", 0, 0.2377, 0], ["Zn", "4i", 0.3234, 0, 0.9709], ["Zn", "4i", 0.4246, 0, 0.545], ["F", "4e", 0.25, 0.25, 0], ["F", "4h", 0, 0.2632, 0.5], ["F", "4i", 0.0082, 0, 0.1955], ["F", "4i", 0.2584, 0, 0.7018], ["F", "4i", 0.3645, 0, 0.2544], ["F", "4i", 0.4844, 0, 0.8187], ["F", "8j", 0.1158, 0.2255, 0.0454], ["F", "8j", 0.152, 0.2533, 0.4735]], "relaxed_in": "r²SCAN", "before_relaxation": {"source": "a calculated one from the Alexandria database", "space_group": "C2/m", "cell": {"a": 18.418, "b": 6.032, "c": 7.677, "beta": 110.35}, "sites": [["Sr", "4i", 0.1153, 0, 0.7084], ["Sr", "4i", 0.2209, 0, 0.3216], ["Zn", "4g", 0, 0.2383, 0], ["Zn", "4i", 0.3228, 0, 0.9712], ["Zn", "4i", 0.4242, 0, 0.5449], ["F", "4e", 0.25, 0.25, 0], ["F", "4h", 0, 0.2638, 0.5], ["F", "4i", 0.0056, 0, 0.1926], ["F", "4i", 0.2569, 0, 0.703], ["F", "4i", 0.3632, 0, 0.2545], ["F", "4i", 0.4838, 0, 0.8185], ["F", "8j", 0.1165, 0.2266, 0.049], ["F", "8j", 0.1524, 0.2528, 0.4744]]}}, "values": {"formation_energy_eV_per_atom": -3.215, "energy_above_hull_meV_per_atom": 36, "cohesive_energy_eV_per_atom": 4.33, "band_gap_eV": 5.08, "gap_is_direct": false, "least_direct_gap_eV": 5.1, "density_g_per_cm3": 4.93, "volume_Å3_per_atom": 12.6, "magnetic_order": "none", "dimensions_of_bonding": 3, "is_polar": false, "nearest_neighbours_Å": {"Zn–F": 1.95, "Sr–F": 2.49}, "neighbours": {"Sr1 and Sr2": "12 F at 2.49 to 3.03 Å", "Zn1, Zn2 and Zn3": "6 F at 1.95 to 2.07 Å [ZnF₆ octahedron, angles 79 to 109°]", "F1": "2 Zn at 2.05 Å (180° apart) and 4 Sr at 3.03 Å", "F2": "2 Zn at 2.07 Å (95° apart) and 2 Sr at 2.64 Å", "F3": "2 Zn at 2.00 Å (89° apart) and 1 Sr at 2.57 Å", "F4": "1 Zn at 1.95 Å and 4 Sr (1 at 2.63, 1 at 2.70 and 2 at 2.99 Å)", "F5": "2 Zn at 2.00 and 2.07 Å (171° apart) and 3 Sr (1 at 2.80 and 2 at 2.98 Å)", "F6": "3 Zn (1 at 1.96 and 2 at 2.02 Å)", "F7": "2 Zn at 1.99 and 2.01 Å (122° apart) and 2 Sr at 2.65 and 2.84 Å", "F8": "1 Zn at 1.98 Å and 3 Sr (1 at 2.49, 1 at 2.59 and 1 at 2.69 Å)"}, "shortest_distances_of_other_pairs_Å": {"Zn–Zn": 2.81, "Sr–Zn": 3.46, "Sr–Sr": 3.88}, "lowest_mixture_of_other_formulas": [{"formula": "ZnF2", "space_group": "P4_2/mnm", "share_of_atoms": 0.6, "formation_energy_eV_per_atom": -2.591, "structure_is_from": "the Materials Project"}, {"formula": "SrF2", "space_group": "Fm-3m", "share_of_atoms": 0.4, "formation_energy_eV_per_atom": -4.24, "structure_is_from": "the Materials Project"}], "energy_above_that_mixture_meV_per_atom": 36}, "notes_on_the_results": {"notes": ["Through its 12 F, Sr1 shares faces with 4 Sr and 5 Zn, edges with 1 Sr and 2 Zn, and corners with 4 Sr and 2 Zn. Through its 12 F, Sr2 shares faces with 6 Sr and 4 Zn, and corners with 4 Sr and 5 Zn. Through its 6 F, Zn1 shares edges with 2 Sr and 2 Zn, and corners with 2 Sr and 4 Zn (Zn–F–Zn 122 to 127°). Through its 6 F, Zn2 shares faces with 6 Sr, and corners with 1 Sr and 5 Zn (Zn–F–Zn 122 to 180°). Through its 6 F, Zn3 shares faces with 3 Sr, an edge with 1 Zn, and corners with 4 Sr and 3 Zn (Zn–F–Zn 127 to 171°).", "No moments survive from a start with parallel spins.", "The band gap is indirect, from a point near k = (0.84, 0.24, −0.29) to Γ. The least direct gap lies at Γ. Here k is in the reciprocal axes of the conventional cell."]}, "run_times": {"relaxation_and_ground_state": ["The learned potential PET-MAD, first guess at the structure, which DFT may not use (30 atoms): 15 s on 4 vCPUs (Intel Xeon).", "r²SCAN single point, 2 runs (30 atoms): 10 s (120 k-points) and 11 s (36 k-points, spin-polarised) on 16 vCPUs (AMD EPYC).", "r²SCAN relaxation (30 atoms, 36 k-points, 5 steps): 12 s on 16 vCPUs (AMD EPYC).", "r²SCAN single point with band energies, 2 runs (30 atoms, 36 k-points): 13 s (bands at 26 k-points) and 16 s (bands at 79 k-points) on 16 vCPUs.", "Together these used 18 vCPU-minutes."]}}